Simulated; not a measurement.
{"formula": "AuSn4", "space_group": "Ccce", "property": "relaxed structure and ground state", "method": {"name": "optB88-vdW", "program": "VASP 6.6.1", "in_general": "The crystal is relaxed with density functional theory in VASP, a plane-wave PAW code, using optB88-vdW, a nonlocal van der Waals functional, with spin. DFT starts from a learned potential's guess (PET-MAD or PET-OMat) where that lies near the starting structure, and from the starting structure too where the guess goes far. A few collinear magnetic orders are tried wherever a moment survives, and the relaxation keeps the starting symmetry unless such an order lowers it. All this is at 0 K, for perfectly ordered crystals, without zero-point energy, spin–orbit coupling or a Hubbard U. VASP gives the energies, forces and stresses, and our own optimiser moves the atoms and the cell, with the stress corrected for the finite cutoff."}, "structure": {"origin_choice": 2, "cell": {"a": 6.582, "b": 12.089, "c": 6.629}, "sites": [["Au", "4a", 0, 0.25, 0.25], ["Sn", "16i", 0.1632, 0.1185, 0.5813]], "relaxed_in": "optB88-vdW", "starting_structure": "a calculated one from the Materials Project", "before_relaxation": {"space_group": "Ccce", "origin_choice": 2, "cell": {"a": 6.494, "b": 11.966, "c": 6.567}, "sites": [["Au", "4a", 0, 0.25, 0.25], ["Sn", "16i", 0.1645, 0.119, 0.5827]]}}, "values": {"volume_Å3_per_atom": 26.38, "density_g_per_cm3": 8.46, "formation_energy_eV_per_atom": -0.07, "band_gap_eV": 0.0, "magnetic_order": "none"}, "measured": ["Measured at an unlisted temperature, in space group Aea2: a = 6.512 Å, b = 6.516 Å and c = 11.707 Å (Journal of the Less Common Metals, 1984; COD 1510307). The relaxed volume is 6.2% larger. The relaxed crystal is more symmetric than the measured one: its cell's shape differs by strains of up to 1.2%, and its atoms are displaced by up to 0.09 Å."], "notes_on_the_results": {"notes": ["Relaxed AuSn₄: space group Ccce, 10 atoms in the primitive cell, 26.38 Å³ per atom, 8.46 g/cm³", "Neighbours: Au has 8 Sn (4 at 2.92 and 4 at 2.95 Å) [square antiprism]. Sn has 2 Au at 2.92 and 2.95 Å and 7 Sn at 3.09 to 3.55 Å.", "Formation energy: −0.070 eV per atom, from fcc Au (space group Fm-3m) and grey Sn (space group Fd-3m).", "Magnetism: no moments survive from a start with parallel spins.", "Band gap (optB88-vdW): none, so it is a metal. The density of states at the Fermi level, averaged over about 0.1 eV, is 0.46 per eV per atom."]}, "run_times": {"this_calculation": ["The learned potential PET-MAD, first guess at the structure, which DFT may not use (10 atoms): 12 s on 4 vCPUs (AMD EPYC).", "VASP, optB88-vdW single point, 2 runs (10 atoms): 41 s (3×3×3 k-mesh, spin-polarised, light settings) and 3.8 min (180 k-points) on 16 vCPUs (AMD EPYC).", "The learned potential PET-OMat, finite-difference Hessian to precondition DFT's relaxation (10 atoms): 15 s on 4 vCPUs (AMD EPYC).", "VASP, optB88-vdW relaxation (10 atoms, 96 k-points, 5 steps): 5.6 min on 16 vCPUs (AMD EPYC).", "VASP, optB88-vdW single point with band energies (10 atoms, 180 k-points, bands at 100 k-points): 5.0 min on 16 vCPUs (AMD EPYC).", "Together these used 4.1 vCPU-hours."]}}